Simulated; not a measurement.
{"formula": "HfNi9Ga2", "space_group": "P4/mmm", "property": "orbital make-up of the electronic states", "method": {"name": "r²SCAN, with Löwdin's projections of the states", "program": "our DFT code", "known_error": "In our tests on 61 crystals, our DFT code and VASP agreed within 0.05 eV on a centre and 1 point on a share nine times in ten, but another choice of orbitals often changes a share by 10 to 60% of itself, and typically moves a centre by 0.1 eV, or by 0.3 for an early metal's d and 0.7 for a metal's p."}, "notes": ["Our DFT code projects the states on free atoms' orbitals, made orthogonal by Löwdin's method, and our own script averages over energy, so counts and shares are approximate.", "A shell's centre is the mean energy of the middle 80% of its filled states, over all its element's atoms, and its marks are the means around their 10% and 90% points. Its count includes its share of the bonds, so a formally empty shell has one too.", "Energies are from the Fermi level, and states are counted down to −12 eV, or −17 for Hf 5d, Ga 4s and Ga 4p. A shell may have gaps between its marks, so its centre is a mean and needn't be a level. Weight in a distant band can pull a mark far out, and the centre too.", "Densities of states are of both spins, and are converged to about 5%, except beside narrow peaks and in dips. Those at the Fermi level are averaged over about 0.1 eV, so beside a steep edge they take in its tail.", "The rest of the states lies in shells that aren't named, such as most elements' outer s, or in no orbital, as between the atoms. Most metals' empty p shells aren't projected on, so their neighbours' counts and shares take in part of that weight.", "These states are calculated without spin–orbit coupling, which would split Hf 5d.", "The remaining notes are on the crystal's structure and ground state.", "r²SCAN can give a metal moments that are too large, or that the real one lacks, and can choose the wrong order."], "caution": "The crystal's structure or ground state is in some doubt; see the notes after the results.", "values": {"filled_shells": {"Hf 5d": {"electrons_per_atom": 3.3, "centre_eV": -3.2, "lower_mark_eV": -5.0, "upper_mark_eV": -1.1}, "Ni 3d": {"electrons_per_atom": 8.8, "centre_eV": -1.97, "lower_mark_eV": -3.7, "upper_mark_eV": -0.7}, "Ga 4s": {"electrons_per_atom": 1.3, "centre_eV": -7.43, "lower_mark_eV": -9.8, "upper_mark_eV": -2.2}, "Ga 4p": {"electrons_per_atom": 2.5, "centre_eV": -4.33, "lower_mark_eV": -7.3, "upper_mark_eV": -1.8}}, "states_at_the_fermi_level_per_eV_per_atom": 0.6, "mean_states_per_eV_per_atom_in_ranges_from_the_fermi_level": {"−1.5 to 0 eV": 1.89, "−0.3 to 0 eV": 0.56, "0 to 0.3 eV": 0.51, "0 to 1.5 eV": 0.42}, "shares_at_the_fermi_level_percent": {"Ni 3d": 88, "Ga 4p": 3, "Hf 5d": 2, "Ga 4s": 1, "the rest": 6}, "states_at_the_fermi_level_per_eV_per_atom_of_its_element": {"Hf 5d": 0.16, "Ni 3d": 0.7, "Ga 4s": 0.029, "Ga 4p": 0.1}}, "structure": {"cell": {"a": 3.613, "c": 10.641}, "sites": [["Hf", "1a", 0, 0, 0], ["Ni", "1c", 0.5, 0.5, 0], ["Ni", "2e", 0, 0.5, 0.5], ["Ni", "2h", 0.5, 0.5, 0.3389], ["Ni", "4i", 0, 0.5, 0.1776], ["Ga", "2g", 0, 0, 0.3391]], "relaxed_in": "r²SCAN", "starting_structure": "a calculated one, made by putting other elements into a structure from the Materials Project or the Crystallography Open Database and relaxing it with the learned potential PET-OMat"}, "ground_state": {"method": "r²SCAN", "program": "our DFT code", "energy_above_hull_meV_per_atom": 4, "magnetic_order": "ferromagnetic", "kind_of_order_is_decided_in_this_method": false}, "notes_on_the_results": {"notes": ["Within 1.5 eV of the Fermi level the density of states, per eV and atom and averaged over about 0.1 eV, is highest (2.94) at −1.30 eV. Within 1.5 eV of the Fermi level it is lowest (0.23) at +0.50 eV.", "The remaining notes are on the crystal's structure and ground state.", "The magnetic order is undecided, since the lowest states are too close to rank with confidence."]}, "run_times": {"this_property": ["Our DFT code, r²SCAN single point with density of states (12 atoms, 400 k-points, 2,268-point k-mesh for the density of states, spin-polarised): 67 s on 16 vCPUs (AMD EPYC)."]}}